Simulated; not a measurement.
{"formula": "SrThBr6", "space_group": "Pmma", "property": "Bader charges", "method": {"name": "r²SCAN+rVV10, with Bader's analysis of the density", "program": "our DFT code", "known_error": "In our tests on over 100 crystals, our DFT code's and VASP's mean charges of an element differed by 0.01 e in the median, and by about 0.3 e at most, in perchlorates, where our DFT code's match a calculation with all the electrons."}, "notes": ["Sites are numbered by element in the order of the structure's list, and are given only where an element's atoms differ by 0.05 e or more.", "A Bader charge is not an oxidation state: in a salt it's usually smaller, and in an alloy it also counts how the atoms share the space.", "Our own script averages the atoms' charges, and gives any maximum of the density on a bond between two like atoms of a non-metal or metalloid to those atoms.", "The values leave out spin–orbit coupling.", "The remaining notes are on the crystal's structure and ground state.", "The gap of a halide in r²SCAN+rVV10 is typically 25 to 35% too narrow, by our tests.", "With spin–orbit coupling a gap in r²SCAN+rVV10 is usually too narrow, so it needn't be nearer the real one than the gap without."], "values": {"mean_charges_e": {"Sr": 1.59, "Th": 2.47, "Br": -0.68}, "charges_of_unlike_sites_e": {"Br1": -0.62, "Br2": -0.74, "Br3": -0.64, "Br4": -0.71}, "mean_basin_volumes_Å3": {"Sr": 19.0, "Th": 20.6, "Br": 33.1}}, "structure": {"cell": {"a": 9.215, "b": 4.387, "c": 11.785}, "sites": [["Sr", "2e", 0.25, 0, 0.2379], ["Th", "2f", 0.25, 0.5, 0.7657], ["Br", "2e", 0.25, 0, 0.592], ["Br", "2f", 0.25, 0.5, 0.0487], ["Br", "4i", 0.0672, 0, 0.8638], ["Br", "4j", 0.0491, 0.5, 0.3483]], "relaxed_in": "r²SCAN+rVV10", "starting_structure": "a calculated one from the Materials Project"}, "ground_state": {"method": "r²SCAN+rVV10", "program": "our DFT code", "energy_above_hull_meV_per_atom": 32, "magnetic_order": "none"}, "run_times": {"this_property": ["Our DFT code, r²SCAN+rVV10 single point with Bader charges (16 atoms, 84 k-points): 10 s on 16 vCPUs (AMD EPYC)."]}}